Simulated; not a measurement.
{"formula": "CsHSi2O5", "space_group": "Pnma", "property": "lattice thermal conductivity", "of": {"temperature_K": 300}, "method": {"name": "harmonic phonons by finite displacements in r²SCAN", "program": "Our DFT code for the forces and phonopy 4.13 for the interpolation, with our own scripts for the force constants and sums", "known_error": "In our tests of r²SCAN, 11 of 136 crystals with a measured structure had an imaginary mode, and in 7 crystals whose lowest mode was at 20i to 73i cm⁻¹, VASP's lay within 9 cm⁻¹ of it."}, "notes": ["The remaining notes are on the crystal's structure and ground state.", "The gap in r²SCAN is typically 20 to 30% too narrow, by our tests."], "caution": "Some of these results are doubtful; see the notes after them.", "values": {"conductivity_W_per_m_K": null}, "structure": {"cell": {"a": 4.984, "b": 8.84, "c": 12.866}, "sites": [["Cs", "4c", 0.0721, 0.25, 0.4436], ["H", "4a", 0, 0, 0], ["Si", "8d", 0.027, 0.5701, 0.1818], ["O", "4c", 0.4508, 0.25, 0.6556], ["O", "8d", 0.1036, 0.027, 0.0822], ["O", "8d", 0.221, 0.532, 0.2808]], "relaxed_in": "r²SCAN", "starting_structure": "a calculated one from the Materials Project"}, "ground_state": {"method": "r²SCAN", "program": "our DFT code", "energy_above_hull_meV_per_atom": 0, "magnetic_order": "none"}, "notes_on_the_results": {"notes": ["No conductivity was calculated, since the Boltzmann equation needs every phonon to be real.", "There are imaginary modes at 8 of the 8 wavevectors that were calculated. The lowest calculated mode is 553i cm⁻¹ at Γ. It has 73% of its kinetic energy on H and 20% on Si. H moves furthest. So the crystal would distort at 0 K, unless zero-point motion prevents it. Heat can make such a structure stable, which harmonic phonons can't show."]}, "run_times": {"this_property": ["Our DFT code, r²SCAN single point (36 atoms, 32 k-points): 36 s on 4 vCPUs (AMD EPYC).", "Our DFT code, r²SCAN single point, 134 runs: from 10 s (36 atoms, 32 k-points) to 31 s (72 atoms, 16 k-points) on 16 vCPUs (AMD EPYC), summing to 45 min.", "Our DFT code, r²SCAN DFPT permittivity and Born charges with their ground state (36 atoms, 24 k-points, further k-points of its own for the field's response): 28 s on 16 vCPUs (AMD EPYC).", "phonopy, phonon spectrum and thermal properties from given force constants (36 atoms): 6 s on 4 vCPUs (AMD EPYC).", "phonopy, phonon density of states from given force constants (36 atoms): 3 s on 4 vCPUs (AMD EPYC).", "Together these used 12 vCPU-hours."]}}